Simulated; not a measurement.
{"material": "HfO2 with Al on 3.12% of the cation sites and H on 1.56% of the anion sites, stress-free", "wanted": "its permittivity, stiffness and piezoelectric constants", "series": ["HfO2 with 1 Al on cation sites and 1 X on anion sites, in a cell of 32 formula units, stress-free: the element X changes", "Fluorite oxides with 1 Al on cation sites and 1 H on anion sites, in a cell of 32 formula units, stress-free: the host changes", "HfO2 with 1 X on cation sites and 1 H on anion sites, in a cell of 32 formula units, stress-free: the element X changes", "HfO2 with n Al on cation sites and n H on anion sites, in a cell of 32 formula units, stress-free: the number n changes"], "method": "Plane-wave PAW DFT in our DFT code, at 0 K, in a neutral periodic cell of 32 formula units, Hf31AlO63H, with a smooth cutoff centred at 570 eV (510 in HSE06). Structures were searched with the learned potential PET-MAD, and relaxed on the forces of r²SCAN+rVV10. The cations are in one fixed quasi-random arrangement. Vacancies and guest anions are on the lowest sites that a search of each stress-free phase found. The search for the tetragonal phase leans against forms in which Hf and Zr lose their eighth bond, so such a form can lie lower. The cell's edges are relaxed and its angles held, but for the monoclinic one. Values in r²SCAN, PBEsol, LDA and HSE06 are each relaxed again in that functional, on its own lattice. Gaps are between the last filled and the first empty level on four k-points that include Γ, after a search for lower electronic states. Optical permittivities and Born charges are by perturbation theory, on k-points that our DFT code refines. The ions' harmonic response, the stiffness and the Berry phases are by finite differences on the k-point (¼, ¼, ¼), and in HSE06 on those four points.", "definitions": "Permittivities are relative and at fixed strain, stiffnesses are at fixed field, and piezoelectric constants are the proper ones. All are those of one domain, with no part from moving walls, hopping defects or a change of phase. Axes 1, 2 and 3 are x, y and z, which lie along or near each cell's a, b and c. In the polar phase a is the long axis, and c points along the polarisation as counted from the fluorite structure. The tetragonal phase has a cell like the fluorite's, and its fourfold axis is that of its largest shift, which is usually a. d33f is along c, with the plane across it clamped. A mean is a third of the trace. The effective polar frequency is that at which one vibration with all the Born charges' strength would give the ions' part of the permittivity. The shifts are means along axis 3, for a field or a strain along it, and linearity is tested only there. Coordinations are Hoppe's effective ones.", "known_errors": ["Mean errors of r²SCAN+rVV10 against measurements at room temperature, with marks that were set beforehand: monoclinic and polar fluorites' static permittivity, 17% on 4 values (mark 25%); bulk yttria-stabilised zirconia's static permittivity, 21% on 4 values (mark 20%) and 44% on 1 change with doping, which misses; doped tetragonal and cubic films' static permittivity, 41% on 6 values (mark 25%), which misses; yttria-stabilised zirconia's optical permittivity, 9% on 1 value (mark 10%).", "For HfO2 and its alloys alone, the sizes were off by these amounts: static permittivity −31 to +145% (8 values).", "For ZrO2 and its alloys alone, the sizes were off by these amounts: static permittivity −11 to +27% (6 values); optical permittivity +9% (1 value).", "Laboratories differ by up to about half on these permittivities. Stiffnesses, piezoelectric constants, strained films and uncompensated vacancies weren't checked against measurements.", "Against denser k-meshes, in one or two doped cells, the semilocal permittivities, stiffnesses and e33 moved by 0.2% at most, and the shears' e by under 2%, but the one k-point splits tetragonal HfO2's two equal principal values by up to 6%.", "In 16 polar cells VASP, along our DFT code's patterns of shifts, differed on average by 2.9% in the ions' part of ε33, 3.7% in e33 and 0.6% in C33.", "In 3 doped hafnias, the standard deviation between two or three quasi-random arrangements was 0 to 2% in the monoclinic phase's mean static permittivity, 1 to 5% in the polar one's, 18 to 39% in the tetragonal one's and 7 to 43% in e33.", "In 5 doped zirconias, the standard deviation between two or three quasi-random arrangements was 0 to 1% in the monoclinic phase's mean static permittivity, 1 to 10% in the polar one's, 2 to 7% in the tetragonal one's and 3 to 32% in e33."], "doubts": ["Some of these results are doubtful; see the notes after them."], "phases": {"polar orthorhombic (Pca2₁)": {"mean_static_permittivity": {"r²SCAN+rVV10": 21.0, "r²SCAN": 21.7, "PBEsol": 22.3, "LDA": 21.1, "HSE06": 20.9}, "static_permittivity_11_22_33": {"r²SCAN+rVV10": [18.5, 22.8, 21.6], "r²SCAN": [19.0, 23.7, 22.4], "PBEsol": [19.7, 24.7, 22.6], "LDA": [18.7, 23.3, 21.2], "HSE06": [18.3, 22.7, 21.8]}, "mean_optical_permittivity": {"r²SCAN+rVV10": 4.71, "r²SCAN": 4.69, "PBEsol": 5.12, "LDA": 5.14, "HSE06": 4.4}, "e33_C_per_m2": {"r²SCAN+rVV10": -1.54, "r²SCAN": -1.44, "PBEsol": -1.48, "LDA": -1.59, "HSE06": -1.46}, "e31_C_per_m2": {"r²SCAN+rVV10": -1.69, "r²SCAN": -1.97, "PBEsol": -1.65, "LDA": -1.34, "HSE06": -2.0}, "e32_C_per_m2": {"r²SCAN+rVV10": -1.5, "r²SCAN": -1.51, "PBEsol": -1.46, "LDA": -1.4, "HSE06": -1.46}, "e15_C_per_m2": {"r²SCAN+rVV10": -0.28, "r²SCAN": -0.35, "PBEsol": -0.27, "LDA": -0.18, "HSE06": -0.38}, "e24_C_per_m2": {"r²SCAN+rVV10": 0.63, "r²SCAN": 0.62, "PBEsol": 0.68, "LDA": 0.71, "HSE06": 0.53}, "d33_pm_per_V": {"r²SCAN+rVV10": -2.4, "r²SCAN": -1.9, "PBEsol": -2.4, "LDA": -2.9, "HSE06": -2.0}, "d31_pm_per_V": {"r²SCAN+rVV10": -2.9, "r²SCAN": -4.2, "PBEsol": -3.0, "LDA": -1.6, "HSE06": -4.5}, "d32_pm_per_V": {"r²SCAN+rVV10": -1.8, "r²SCAN": -1.7, "PBEsol": -1.9, "LDA": -1.8, "HSE06": -1.5}, "d15_pm_per_V": {"r²SCAN+rVV10": -2.9, "r²SCAN": -4.2, "PBEsol": -3.1, "LDA": -1.9, "HSE06": -4.6}, "d24_pm_per_V": {"r²SCAN+rVV10": 6.4, "r²SCAN": 6.4, "PBEsol": 7.5, "LDA": 7.5, "HSE06": 5.3}, "d33f_pm_per_V": {"r²SCAN+rVV10": -3.87, "r²SCAN": -3.6, "PBEsol": -3.91, "LDA": -4.07, "HSE06": -3.62}, "C11_C22_C33_GPa": {"r²SCAN+rVV10": [392, 408, 397], "r²SCAN": [366, 405, 399], "PBEsol": [375, 388, 379], "LDA": [416, 408, 392], "HSE06": [358, 410, 404]}, "C23_C13_C12_GPa": {"r²SCAN+rVV10": [132, 115, 150], "r²SCAN": [130, 105, 138], "PBEsol": [128, 114, 146], "LDA": [137, 131, 167], "HSE06": [130, 101, 135]}, "C44_C55_C66_GPa": {"r²SCAN+rVV10": [98, 94, 137], "r²SCAN": [96, 86, 131], "PBEsol": [90, 87, 129], "LDA": [95, 98, 140], "HSE06": [98, 83, 129]}, "Hill_bulk_and_shear_moduli_GPa": {"r²SCAN+rVV10": [221, 117], "r²SCAN": [212, 113], "PBEsol": [213, 110], "LDA": [231, 117], "HSE06": [210, 113]}, "gap_eV": {"r²SCAN+rVV10": 4.73, "r²SCAN": 4.73, "PBEsol": 4.17, "LDA": 4.16, "HSE06": 5.88}, "lattice_constants_A": {"r²SCAN+rVV10": [5.229, 5.004, 5.026], "r²SCAN": [5.246, 5.016, 5.042], "PBEsol": [5.226, 5.004, 5.024], "LDA": [5.179, 4.964, 4.98], "HSE06": [5.244, 5.02, 5.044]}, "what_explains_them_in_r²SCAN+rVV10": {"volume_per_cation_site_A3": 32.88, "density_g_per_cm3": 10.369, "by_element": {"Al": {"coordination": 5.8, "bond_A": 1.954, "bader_charge_e": 2.6, "mean_born_charge_e": 3.41, "shift_against_O_pm_per_MV_per_cm": 0.35, "shift_against_O_pm_per_percent_of_strain": -0.33}, "Hf": {"coordination": 6.7, "bond_A": 2.126, "bader_charge_e": 2.73, "mean_born_charge_e": 5.18, "shift_against_O_pm_per_MV_per_cm": 0.69, "shift_against_O_pm_per_percent_of_strain": -1.1}, "O": {"coordination": 3.4, "bond_A": 2.12, "bader_charge_e": -1.37, "mean_born_charge_e": -2.59}, "H": {"coordination": 2.9, "bond_A": 2.045, "bader_charge_e": -0.61, "mean_born_charge_e": -0.88, "shift_against_O_pm_per_MV_per_cm": 0.05, "shift_against_O_pm_per_percent_of_strain": -0.22}}, "largest_shear_stress_that_the_held_shape_leaves_GPa": 0.9, "anions'_mean_polar_shift_A": 0.275, "vacancies'_and_guest_anions'_sites": [{"what": "H", "bonded_sites": ["Al", "Hf", "Hf", "Hf"], "nearest_dopant_A": 2.2}], "effective_polar_frequency_per_cm": 314, "ions'_part_of_the_permittivity_33": {"linear": 17.0, "between fields of ±1 MV/cm": 17.0}, "with_the_ions_clamped": {"e33_C_per_m2": 0.6, "C33_GPa": 451}, "ions'_part_of_e33_C_per_m2": {"linear": -2.14, "between strains of ±0.5%": -2.14}}}, "tetragonal (P4₂/nmc)": {"mean_static_permittivity": {"r²SCAN+rVV10": 28.3, "r²SCAN": 28.4, "PBEsol": 29.4, "LDA": 28.3, "HSE06": 26.8}, "static_permittivity's_principal_values": {"r²SCAN+rVV10": [17.5, 31.1, 36.2], "r²SCAN": [17.4, 31.8, 35.9], "PBEsol": [18.7, 31.8, 37.5], "LDA": [18.8, 30.3, 35.8], "HSE06": [17.4, 29.6, 33.4]}, "mean_optical_permittivity": {"r²SCAN+rVV10": 4.67, "r²SCAN": 4.64, "PBEsol": 5.07, "LDA": 5.1, "HSE06": 4.37}, "Hill_bulk_and_shear_moduli_GPa": {"r²SCAN+rVV10": [203, 70]}, "gap_eV": {"r²SCAN+rVV10": 4.9, "r²SCAN": 4.93, "PBEsol": 4.3, "LDA": 4.2, "HSE06": 5.98}, "lattice_constants_A": {"r²SCAN+rVV10": [5.196, 5.041, 5.064], "r²SCAN": [5.219, 5.053, 5.077], "PBEsol": [5.189, 5.041, 5.067], "LDA": [5.131, 4.999, 5.024], "HSE06": [5.212, 5.055, 5.08]}, "share_of_Hf_and_Zr_with_eight_bonds_of_those_that_vacancies_allow": {"r²SCAN+rVV10": 0.45, "r²SCAN": 0.42, "PBEsol": 0.42, "LDA": 0.45, "HSE06": 0.39}, "what_explains_them_in_r²SCAN+rVV10": {"volume_per_cation_site_A3": 33.16, "density_g_per_cm3": 10.282, "by_element": {"Al": {"coordination": 4.0, "bond_A": 1.806, "bader_charge_e": 2.59, "mean_born_charge_e": 3.25, "shift_against_O_pm_per_MV_per_cm": 1.35}, "Hf": {"coordination": 6.5, "bond_A": 2.126, "bader_charge_e": 2.73, "mean_born_charge_e": 5.18, "shift_against_O_pm_per_MV_per_cm": 1.22}, "O": {"coordination": 3.2, "bond_A": 2.114, "bader_charge_e": -1.37, "mean_born_charge_e": -2.58}, "H": {"coordination": 2.1, "bond_A": 2.063, "bader_charge_e": -0.63, "mean_born_charge_e": -0.95, "shift_against_O_pm_per_MV_per_cm": -0.79}}, "largest_shear_stress_that_the_held_shape_leaves_GPa": 0.3, "anions'_mean_tetragonal_shift_along_a_b_c_A": [0.31, 0.01, 0.01], "vacancies'_and_guest_anions'_sites": [{"what": "H", "bonded_sites": ["Hf", "Hf", "Hf", "Hf"], "nearest_dopant_A": 5.5}], "effective_polar_frequency_per_cm": 259, "ions'_part_of_the_permittivity_33": {"linear": 30.0, "between fields of ±1 MV/cm": 30.2}}}, "monoclinic (P2₁/c)": {"mean_static_permittivity": {"r²SCAN+rVV10": 16.9, "r²SCAN": 17.3, "PBEsol": 17.9, "LDA": 17.2, "HSE06": 16.6}, "static_permittivity's_principal_values": {"r²SCAN+rVV10": [14.0, 17.7, 19.1], "r²SCAN": [14.3, 18.0, 19.5], "PBEsol": [14.7, 18.6, 20.3], "LDA": [14.1, 17.9, 19.5], "HSE06": [14.1, 17.2, 18.6]}, "mean_optical_permittivity": {"r²SCAN+rVV10": 4.54, "r²SCAN": 4.51, "PBEsol": 4.91, "LDA": 4.94, "HSE06": 4.23}, "Hill_bulk_and_shear_moduli_GPa": {"r²SCAN+rVV10": [195, 99]}, "gap_eV": {"r²SCAN+rVV10": 4.56, "r²SCAN": 4.59, "PBEsol": 3.94, "LDA": 3.86, "HSE06": 5.65}, "lattice_constants_A": {"r²SCAN+rVV10": [5.273, 5.09, 5.164], "r²SCAN": [5.302, 5.112, 5.163], "PBEsol": [5.276, 5.094, 5.16], "LDA": [5.221, 5.047, 5.125], "HSE06": [5.307, 5.123, 5.159]}, "what_explains_them_in_r²SCAN+rVV10": {"angles_deg": [90.0, 90.0, 99.4], "volume_per_cation_site_A3": 34.18, "density_g_per_cm3": 9.972, "by_element": {"Al": {"coordination": 4.8, "bond_A": 1.904, "bader_charge_e": 2.58, "mean_born_charge_e": 3.37, "shift_against_O_pm_per_MV_per_cm": 0.65}, "Hf": {"coordination": 6.7, "bond_A": 2.122, "bader_charge_e": 2.72, "mean_born_charge_e": 5.11, "shift_against_O_pm_per_MV_per_cm": 0.49}, "O": {"coordination": 3.4, "bond_A": 2.117, "bader_charge_e": -1.37, "mean_born_charge_e": -2.55}, "H": {"coordination": 2.3, "bond_A": 2.109, "bader_charge_e": -0.63, "mean_born_charge_e": -0.89, "shift_against_O_pm_per_MV_per_cm": -0.19}}, "largest_shear_stress_that_the_held_shape_leaves_GPa": 0.6, "vacancies'_and_guest_anions'_sites": [{"what": "H", "bonded_sites": ["Al", "Hf", "Hf"], "nearest_dopant_A": 2.0}], "effective_polar_frequency_per_cm": 353, "ions'_part_of_the_permittivity_33": {"linear": 13.1, "between fields of ±1 MV/cm": 13.1}}}}, "changes": {"from": "HfO2, stress-free", "the polar phase's mean static permittivity": {"r²SCAN+rVV10": 0.1, "r²SCAN": 0.1, "PBEsol": 0.0, "LDA": 0.0, "HSE06": 0.1, "methods_agree_on_the_sign": "too close to tell"}, "the polar phase's e33, in C/m²": {"r²SCAN+rVV10": -0.14, "r²SCAN": -0.17, "PBEsol": -0.14, "LDA": -0.12, "HSE06": -0.16, "methods_agree_on_the_sign": "yes"}, "the polar phase's d33 with its plane clamped, in pm/V": {"r²SCAN+rVV10": -0.45, "r²SCAN": -0.5, "PBEsol": -0.49, "LDA": -0.43, "HSE06": -0.51, "methods_agree_on_the_sign": "yes"}, "the tetragonal phase's mean static permittivity": {"r²SCAN+rVV10": -51.3, "r²SCAN": -93.7, "PBEsol": -56.0, "LDA": -27.9, "HSE06": -54.5, "methods_agree_on_the_sign": "yes"}, "the monoclinic phase's mean static permittivity": {"r²SCAN+rVV10": -0.4, "r²SCAN": -0.3, "PBEsol": -0.3, "LDA": -0.3, "HSE06": -0.4, "methods_agree_on_the_sign": "yes"}}, "r²SCAN+rVV10_structure_of_the_polar_phase": {"cell_A": [[10.458, 0.0, 0.0], [0.0, 10.008, 0.0], [0.0, 0.0, 10.052]], "fractional_positions": {"Al": "0.9675 0.0049 0.9852", "Hf": "0.9829 0.9906 0.5017; 0.0154 0.7662 0.7599; 0.0167 0.7577 0.2492; 0.9844 0.4925 0.0005; 0.9855 0.4926 0.4999; 0.0148 0.2586 0.7497; 0.0166 0.2531 0.2458; 0.7654 0.9929 0.7510; 0.7744 0.9926 0.2442; 0.7368 0.7586 0.9966; 0.7340 0.7599 0.5003; 0.7661 0.4919 0.7484; 0.7674 0.4902 0.2516; 0.7342 0.2590 0.9990; 0.7346 0.2581 0.4988; 0.4860 0.9902 0.0001; 0.4846 0.9891 0.5015; 0.5150 0.7582 0.7501; 0.5194 0.7568 0.2505; 0.4831 0.4890 0.0013; 0.4837 0.4910 0.5002; 0.5150 0.2595 0.7499; 0.5176 0.2584 0.2505; 0.2649 0.9920 0.7543; 0.2710 0.9915 0.2529; 0.2370 0.7576 0.0013; 0.2321 0.7578 0.5027; 0.2652 0.4913 0.7517; 0.2657 0.4885 0.2505; 0.2299 0.2515 0.9999; 0.2332 0.2581 0.5008", "O": "0.8659 0.8619 0.8780; 0.8820 0.8541 0.6269; 0.8677 0.8529 0.3730; 0.9113 0.8759 0.1215; 0.9326 0.5939 0.8223; 0.8156 0.5886 0.5675; 0.9353 0.5896 0.3190; 0.8203 0.5954 0.0744; 0.8664 0.3580 0.8748; 0.8831 0.3554 0.6245; 0.8676 0.3550 0.3744; 0.8837 0.3557 0.1236; 0.9340 0.0907 0.8205; 0.8159 0.0888 0.5699; 0.9336 0.0915 0.3255; 0.8176 0.0901 0.0617; 0.6159 0.8953 0.8742; 0.6320 0.8957 0.6254; 0.6184 0.8955 0.3743; 0.6411 0.8913 0.1241; 0.6847 0.6622 0.8182; 0.5655 0.6613 0.5687; 0.6847 0.6591 0.3204; 0.5669 0.6599 0.0669; 0.6160 0.3964 0.8742; 0.6328 0.3950 0.6244; 0.6175 0.3946 0.3752; 0.6336 0.3953 0.1251; 0.6832 0.1629 0.8172; 0.5651 0.1614 0.5667; 0.6866 0.1606 0.3152; 0.5657 0.1600 0.0686; 0.3666 0.8546 0.8756; 0.3812 0.8545 0.6268; 0.3683 0.8527 0.3765; 0.3866 0.8536 0.1255; 0.4332 0.5886 0.8194; 0.3161 0.5896 0.5694; 0.4348 0.5869 0.3170; 0.3153 0.5861 0.0687; 0.3651 0.3535 0.8763; 0.3819 0.3558 0.6259; 0.3676 0.3536 0.3761; 0.3823 0.3507 0.1257; 0.4339 0.0890 0.8200; 0.3155 0.0880 0.5699; 0.4349 0.0873 0.3184; 0.3140 0.0822 0.0683; 0.1101 0.9019 0.8991; 0.1310 0.8968 0.6316; 0.1180 0.8979 0.3713; 0.1841 0.6653 0.8196; 0.0649 0.6630 0.5721; 0.1848 0.6589 0.3219; 0.0699 0.6619 0.0709; 0.1155 0.3959 0.8747; 0.1331 0.3962 0.6244; 0.1166 0.3931 0.3733; 0.1326 0.3893 0.1229; 0.1846 0.1637 0.8157; 0.0655 0.1606 0.5687; 0.1863 0.1606 0.3176; 0.0643 0.1418 0.0684", "H": "0.1569 0.8702 0.1416"}}, "notes_on_the_results": {"doubts": ["In every method the tetragonal cell has distorted with the cell's own period, and only 39 to 45% of the Hf and Zr that could have eight bonds keep them. That can halve its permittivity."]}, "run_times": ["one phase's search with PET-MAD, and its r²SCAN+rVV10 relaxations in our DFT code, 6 runs (96 atoms): 1,017 to 3,577 s each on 8 vCPUs (AMD EPYC, Intel Xeon).", "r²SCAN+rVV10 relaxations and responses to fields and strains, for 3 phases, in our DFT code (96 atoms): 4,067 s on 16 vCPUs (Intel Xeon).", "the phases relaxed again in r²SCAN, in our DFT code, with steps from PET-MAD (96 atoms): 312 s on 8 vCPUs (Intel Xeon).", "r²SCAN relaxations and responses to fields and strains, for 3 phases, in our DFT code (96 atoms): 3,437 s on 16 vCPUs (Intel Xeon).", "the phases relaxed again in PBEsol, in our DFT code, with steps from PET-MAD (96 atoms): 277 s on 8 vCPUs (Intel Xeon).", "PBEsol relaxations and responses to fields and strains, for 3 phases, in our DFT code (96 atoms): 2,727 s on 16 vCPUs (AMD EPYC).", "the phases relaxed again in LDA, in our DFT code, with steps from PET-MAD (96 atoms): 295 s on 8 vCPUs (Intel Xeon).", "LDA relaxations and responses to fields and strains, for 3 phases, in our DFT code (96 atoms): 3,220 s on 16 vCPUs (Intel Xeon).", "HSE06 relaxations and responses to fields and strains, for 3 phases, in our DFT code (96 atoms): 525 s on one H100."]}